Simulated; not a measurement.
{"formula": "Mg4PtAg3", "space_group": "P4/mmm", "property": "orbital make-up of the electronic states", "method": {"name": "r²SCAN, with Löwdin's projections of the states", "program": "our DFT code", "known_error": "In our tests on 61 crystals, our DFT code and VASP agreed within 0.05 eV on a centre and 1 point on a share nine times in ten, but another choice of orbitals often changes a share by 10 to 60% of itself, and typically moves a centre by 0.1 eV, or by 0.3 for an early metal's d and 0.7 for a metal's p."}, "notes": ["Our DFT code projects the states on free atoms' orbitals, made orthogonal by Löwdin's method, and our own script averages over energy, so counts and shares are approximate.", "A shell's centre is the mean energy of the middle 80% of its filled states, over all its element's atoms, and its marks are the means around their 10% and 90% points. Its count includes its share of the bonds, so a formally empty shell has one too.", "Energies are from the Fermi level, and states are counted down to −12 eV. A shell may have gaps between its marks, so its centre is a mean and needn't be a level. Weight in a distant band can pull a mark far out, and the centre too.", "Densities of states are of both spins, and are converged to about 5%, except beside narrow peaks and in dips. Those at the Fermi level are averaged over about 0.1 eV, so beside a steep edge they take in its tail.", "These states are calculated without spin–orbit coupling, which would split Pt 5d."], "caution": "Some of these results are doubtful; see the notes after them.", "values": {"filled_shells": {"Pt 5d": {"electrons_per_atom": 9.5, "centre_eV": -3.16, "lower_mark_eV": -4.4, "upper_mark_eV": -2.1}, "Ag 4d": {"electrons_per_atom": 9.9, "centre_eV": -5.44, "lower_mark_eV": -6.1, "upper_mark_eV": -4.5}}, "states_at_the_fermi_level_per_eV_per_atom": 0.28, "mean_states_per_eV_per_atom_in_ranges_from_the_fermi_level": {"−1.5 to 0 eV": 0.31, "−0.3 to 0 eV": 0.29, "0 to 0.3 eV": 0.3, "0 to 1.5 eV": 0.26}, "shares_at_the_fermi_level_percent": {"Pt 5d": 8, "Ag 4d": 4, "the rest": 88}, "states_at_the_fermi_level_per_eV_per_atom_of_its_element": {"Pt 5d": 0.19, "Ag 4d": 0.028}}, "structure": {"cell": {"a": 4.594, "c": 6.562}, "sites": [["Mg", "4i", 0, 0.5, 0.2394], ["Pt", "1a", 0, 0, 0], ["Ag", "1b", 0, 0, 0.5], ["Ag", "1c", 0.5, 0.5, 0], ["Ag", "1d", 0.5, 0.5, 0.5]], "relaxed_in": "r²SCAN", "starting_structure": "a calculated one from the Alexandria database"}, "ground_state": {"method": "r²SCAN", "program": "our DFT code", "energy_above_hull_meV_per_atom": 5, "magnetic_order": "none"}, "notes_on_the_results": {"notes": ["Within 1.5 eV of the Fermi level the density of states, per eV and atom and averaged over about 0.1 eV, is highest (0.34) at −0.90 eV. Within 1.5 eV of the Fermi level it is lowest (0.24) at the upper end of that range.", "The rest of the states lies in shells that aren't named, such as most elements' outer s, or in no orbital, as between the atoms. At the Fermi level it is so large that the named shells are a poor description. Most metals' empty p shells aren't projected on, so their neighbours' counts and shares take in part of that weight."]}, "run_times": {"this_property": ["Our DFT code, r²SCAN single point with density of states (8 atoms, 384 k-points, 1,960-point k-mesh for the density of states): 46 s on 4 vCPUs (AMD EPYC)."]}}